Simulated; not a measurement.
{"fragment": "RuCl2(CO)3", "formula": "RuC3O3Cl2", "covered_by": "CH3*, 4 in the cell, or 3.9 a nm²", "face": "Ru(0001)", "about": "Part of a network of reactions for the thermal atomic layer deposition of Ru on itself. The slab was cut from the crystal at rev-vdW-DF2's lattice (a = 2.711, c = 4.276 Å), and is 6.4 Å thick, with its lowest 50% of atoms held. In rev-vdW-DF2's tests of this slab with Cl, CO and an adatom, a finer k-mesh than the energies' moved an energy of adsorption by up to 0.01 eV (0.5%), a wider cell (where the site was the same) by 0.01 eV (0.6%), and more held layers by 0.07 eV (3.3%), where the percentages are of those energies' mean size.", "method": "Plane-wave PAW DFT in our DFT code. rev-vdW-DF2 made the structures and vibrations, from starts that learned potentials proposed, and r²SCAN+rVV10, optB88-vdW and RPBE are single points on those structures. optB88-vdW is close kin to rev-vdW-DF2, so their agreement shows little. RPBE has no dispersion, so it binds large fragments too weakly, to the slab and to each other. A star marks what is adsorbed. Energies are electronic, with no zero-point energy unless they say so. PET-MAD ran with D3 dispersion. The slab is Ru64, with its lowest 32 atoms held, in a cell of 1.02 nm² by 25 Å, with a dipole correction. Its k-mesh is 2×2 shifted for structures and 3×3 shifted for energies, which are extrapolated from a Gaussian smearing of 0.2 eV. Each energy had a search for lower electronic states. rev-vdW-DF2's also tested for a magnet, and the other methods have spin only where it found one. In a bond or a structure the slab's atoms are marked (s) and the layer's (l), and z is from the slab's highest atom under the layer alone. Atoms count as bonded within 1.22 times the sum of their covalent radii plus 0.1 Å, and hollows of different stacking aren't told apart. Wavenumbers are with the slab held still, so by the reduced mass the stretch of a bond to one of its atoms is too low, by up to about half where that atom is much the lighter. The layer is held still too, so the stretch of a heavy atom's bond to one of its light atoms can be several times too low. The layer's copies are spectators, and whatever the equation names is added to them. Every structure has that same count, which stay whole on the slab but are arranged anew, and its energy is taken against the layer alone, as its own search arranged it, which needn't be the lowest way. What is added can squeeze the spectators into the rest of a small cell, which can cost more than on a wide face at this coverage. Only a metal atom that is added, bare or in a complex, may bond to spectators, and not if one of its ligands is their like. Any other bond to one counts as another species, and so as another step. Whether such a layer would form, or last at a process's temperature, isn't tested here.", "the_layer_alone_in_rev-vdW-DF2": {"copies_by_their_bonds": {"C to 3 Ru": 4}}, "known_errors": ["Against 9 binding energies of H, O and small molecules on Ru, Rh and Ir, derived from measurements, the mean absolute error was 0.33 eV (29% of the mean size) in rev-vdW-DF2, 0.49 (43%) in r²SCAN+rVV10, 0.33 (29%) in optB88-vdW and 0.29 (25%) in RPBE. In rev-vdW-DF2, all of them were too strong. RPBE's error is mostly that of NH₃ and two alkanes, which it binds too weakly or not at all. In rev-vdW-DF2, 7 differences between them of over 0.2 eV (0.61 on average) were 25% off, and 100% had the right sign. So rev-vdW-DF2 missed our pass mark (0.2 eV and 25%, with differences under 50% off and 85% right in sign). Trends between faces are barely tested. No measured case had a halogen, a precursor or a large ligand, or was on Mo or a compound.", "In all 26 whole reactions that were checked against tabulated enthalpies (of metal halides, carbonyls and RuO₄), all four methods put the way from the gaseous precursor to the film too far uphill, by a mean 1.6 to 1.9 eV a molecule (47% to 57% of the mean size). Their spread doesn't show this error, and how it's shared among the steps is unknown.", "That check is of clean faces. Among spectators only two values were checked, water's binding among O on Ru and CO's barrier to burning among O on Rh (with 0.44 of a layer, against the measured 0.5), and the mean absolute error was 0.18 eV (20% of the mean size) in rev-vdW-DF2, 0.33 (37%) in r²SCAN+rVV10, 0.18 (21%) in optB88-vdW and 0.27 (30%) in RPBE. These are too few for a pass.", "A lower arrangement may exist. A fragment that is no step's reactant has seldom had such a start.", "Of 161 random states and tops on covered faces, a search twice as long from another seed found one lower by over 0.1 eV for 29 (18%), by 1.12 eV at most, and only a higher one for 25. It found one for 1 of the 2 that had none.", "In 14 random cases with no spin in the narrower cells, VASP's r²SCAN+rVV10 gave the saddles' heights over their two ends within 0.008 eV of this program's on average (1.0% of their mean size), and 0.04 eV at worst."], "search": "The learned potential PET-MAD relaxed 56 starts, and then 32 changes to the lowest. The starts brought the free molecule down onto the layer or into a hole in it, or took its poses from the clean face, so a lower form may lie behind a barrier. Some were set aside, as it broke up (6 starts). Another learned potential relaxed the lowest again. DFT relaxed 5 of the proposed structures.", "reaction": "RuCl2(CO)3(g) → RuCl2(CO)3*", "its_energy_eV": {"covered": {"rev-vdW-DF2": -4.37, "r²SCAN+rVV10": -4.86, "optB88-vdW": -4.49, "RPBE": -1.95, "range": "2.91 eV, 74% of their mean size (0.49 eV without RPBE)", "signs": "agree"}, "clean": {"rev-vdW-DF2": -4.84, "r²SCAN+rVV10": -5.38, "optB88-vdW": -4.75, "RPBE": -2.7}}, "rise_from_the_clean_face_eV": {"rev-vdW-DF2": 0.47, "r²SCAN+rVV10": 0.52, "optB88-vdW": 0.26, "RPBE": 0.75, "range": "0.49 eV, 98% of their mean size (0.26 eV without RPBE)", "signs": "agree"}, "entrance": "PET-MAD pressed the molecule through the layer onto the slab and lifted it off in several ways, and DFT relaxed only the highest point of the lowest one or two, with the height of its centre held and springs that keep its bonds from stretching far, which can raise it. A point whose layer then moved by over 0.8 Å is passed over, so the easiest way in may be lower. It lay 4.5 Å from the slab, and at -0.57 eV against the free molecule in rev-vdW-DF2. So no clear barrier over the gas was seen, but the potential may hide one further in.", "in_rev-vdW-DF2": {"bonded": "Ru to 3 Ru; C to 1 Ru (×2); Cl to 3 Ru; Cl to 1 Ru", "bonded_on_the_clean_face": "Ru to 3 Ru; C to 1 Ru (×2); Cl to 2 Ru (×2)", "bonds_to_the_slab_Å": {"Ru1–Ru(s)": [2.67, 2.73, 2.77], "C2–Ru(s)": [2.05], "C6–Ru(s)": [2.08], "Cl8–Ru(s)": [2.49, 2.52, 2.73], "Cl9–Ru(s)": [2.43]}, "own_bonds_Å": {"Ru1–C2": 2.06, "C2–O3": 1.19, "Ru1–C4": 1.93, "C4–O5": 1.15, "Ru1–C6": 1.96, "C6–O7": 1.2, "Ru1–Cl8": 2.79, "Ru1–Cl9": 2.52}, "bader_charge_e": -1.27, "bader_charges_e": {"Ru1": 0.63, "C2": 0.7, "O3": -1.12, "C4": 0.96, "O5": -1.09, "C6": 0.71, "O7": -1.13, "Cl8": -0.46, "Cl9": -0.48}, "work_function_eV": {"the_layer_alone": 4.04, "with_it": 5.24}, "wavenumbers_cm-1": "41 56 66 83 95 115 121 131 144 152 195 200 210 213 228 321 366 389 412 418 430 463 492 547 1693 1718 2005", "to_the_nearest_spectators_Å": ["O7–H(l) 2.28", "O7–H(l) 2.38", "O3–H(l) 2.61"], "structure_Å": "Ru1 0.00 0.00 2.23; C2 1.68 1.18 2.17; O3 2.41 1.70 2.95; C4 0.20 0.11 4.15; O5 0.32 0.26 5.28; C6 -1.31 1.45 2.07; O7 -1.97 2.16 2.76; Cl8 1.68 -2.22 2.00; Cl9 -2.10 -1.39 2.41; Ru(s) 1.51 1.00 0.14; Ru(s) -1.21 1.05 0.02; Ru(s) 0.16 -1.32 -0.09; Ru(s) 2.86 -1.38 -0.03; Ru(s) 1.51 -3.67 -0.05; Ru(s) -2.53 -1.34 0.02; H(l) -4.05 3.03 2.48; H(l) -1.59 4.48 2.39; H(l) 4.68 0.69 2.14"}, "doubts": ["Some of these results are doubtful; see the notes after them."], "notes_on_the_results": {"doubts": ["On PET-MAD 6 of 56 starts of RuCl2(CO)3* broke up, so it may split where it reaches the slab, as most of those starts put it in a ready hole in the layer. Its state is only the lowest that stayed whole.", "In rev-vdW-DF2 1 of 5 starts of RuCl2(CO)3* on the clean face didn't stay as they were. The lowest of those became RuCl(CO)3* + Cl*, 0.22 eV below the given state, which may be short-lived.", "On PET-MAD 61 of 112 starts of RuCl2(CO)3* on the clean face broke up, so it may split as it lands. Its state is only the lowest that stayed whole."]}, "run_times": ["a search for a fragment's layers with the learned potential PET-MAD (120 atoms): 2,572 s on 16 vCPUs (AMD EPYC).", "anneals by molecular dynamics, and relaxations with a learned potential, and not DFT (80 atoms): 113 s on one shared H100.", "relaxations with a learned potential, and not DFT, 2 runs (80 to 89 atoms): 1 to 2 s each on one shared H100.", "rev-vdW-DF2 relaxation of a slab in our DFT code, 9 runs (80 to 89 atoms): 38 to 249 s each on 16 vCPUs (AMD EPYC, Intel Xeon).", "rev-vdW-DF2 single point on a slab in our DFT code, with a search for lower electronic states, 7 runs (80 to 89 atoms): 24 to 1,185 s each on 16 vCPUs (AMD EPYC, Intel Xeon).", "a search for a fragment's poses with the learned potential PET-MAD (73 atoms): 841 s on 16 vCPUs (AMD EPYC).", "a search for a fragment's poses among spectators with the learned potential PET-MAD (89 atoms): 1,480 s on 16 vCPUs (Intel Xeon).", "r²SCAN+rVV10 single point on a slab in our DFT code, with a search for lower electronic states, 4 runs (80 to 89 atoms): 167 to 662 s each on 16 vCPUs (AMD EPYC).", "optB88-vdW single point on a slab in our DFT code, with a search for lower electronic states, 4 runs (80 to 89 atoms): 62 to 668 s each on 16 vCPUs (AMD EPYC, Intel Xeon).", "RPBE single point on a slab in our DFT code, with a search for lower electronic states, 4 runs (80 to 89 atoms): 52 to 311 s each on 16 vCPUs (AMD EPYC, Intel Xeon).", "rev-vdW-DF2 force constants of an adsorbate by finite differences in our DFT code, 2 runs (89 atoms): 1,166 to 1,532 s each on 16 vCPUs (Intel Xeon).", "rev-vdW-DF2 relaxation with a molecule's height held in our DFT code, with the learned potential PET-MAD choosing the steps, 2 runs (89 atoms): 720 to 799 s each on 16 vCPUs (AMD EPYC, Intel Xeon)."]}